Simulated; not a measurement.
{"formula": "RbLiBaCl4", "space_group": "P2_1/m", "property": "relaxed structure and formation energy", "method": {"name": "r²SCAN+rVV10", "program": "dft"}, "notes": ["A learned potential took the relaxation's first steps, and DFT finished it. No distortion of lower symmetry was looked for, except any that an order of spins or orbitals brings, so the crystal may be unstable against one.", "The hull is built from a list of measured and predicted phases of these elements, in the same method. Most of those were relaxed by a learned potential and then loosely by DFT, which in a few left the potential's cell as it was.", "A label such as Cl1 counts that element's sites, in the structure's order.", "The formation energy is relative to bcc Rb, bcc Li, bcc Ba and Cl₂ molecules.", "Our list of phases has no other structure of this formula, so none was compared.", "The gap of a halide in r²SCAN+rVV10 is typically 25 to 35% too narrow, by our tests."], "values": {"formation_energy_eV_per_atom": -2.528, "energy_above_hull_meV_per_atom": 32, "cohesive_energy_eV_per_atom": 3.95, "band_gap_eV": 5.65, "gap_is_direct": true, "least_direct_gap_eV": 5.65, "density_g_per_cm3": 3.22, "volume_Å3_per_atom": 27.34, "magnetic_order": "none", "dimensions_of_bonding": 3, "is_polar": false, "nearest_neighbours_Å": {"Li–Cl": 2.3, "Ba–Cl": 3.1, "Rb–Cl": 3.21}, "neighbours": {"Rb": "9 Cl at 3.21 to 3.67 Å and 2 Li at 3.56 and 3.61 Å", "Li": "4 Cl (2 at 2.30 and 2 at 2.33 Å) [LiCl₄ tetrahedron, angles 97 to 126°]", "Ba": "8 Cl (6 at 3.10 to 3.13 and 2 at 3.53 Å)", "Cl1": "1 Li at 2.33 Å, 3 Ba (1 at 3.10 and 2 at 3.53 Å) and 1 Rb at 3.21 Å", "Cl2": "1 Li at 2.33 Å, 1 Ba at 3.11 Å and 4 Rb (1 at 3.35, 1 at 3.48 and 2 at 3.67 Å)", "Cl3": "1 Li at 2.30 Å, 2 Ba at 3.12 and 3.13 Å and 2 Rb at 3.25 and 3.38 Å"}, "shortest_distances_of_other_pairs_Å": {"Li–Ba": 3.89}, "lowest_mixture_of_other_formulas": [{"formula": "RbLiCl2", "space_group": "Cmcm", "share_of_atoms": 0.571, "formation_energy_eV_per_atom": -2.208, "structure_is_from": "the Materials Project"}, {"formula": "BaCl2", "space_group": "Pnma", "share_of_atoms": 0.429, "formation_energy_eV_per_atom": -3.03, "structure_is_from": "the Materials Project"}], "energy_above_that_mixture_meV_per_atom": 32}, "structure": {"cell": {"a": 6.585, "b": 6.846, "c": 9.112, "beta": 111.32}, "sites": [["Rb", "2e", 0.1763, 0.25, 0.0363], ["Li", "2e", 0.764, 0.25, 0.2029], ["Ba", "2e", 0.2878, 0.25, 0.5806], ["Cl", "2e", 0.5693, 0.25, 0.372], ["Cl", "2e", 0.6121, 0.25, 0.9285], ["Cl", "4f", -0.0091, 0.4979, 0.7096]], "relaxed_in": "r²SCAN+rVV10", "before_relaxation": {"source": "a calculated one from the Alexandria database", "space_group": "P2_1/m", "cell": {"a": 6.945, "b": 7.064, "c": 9.113, "beta": 111.09}, "sites": [["Rb", "2e", 0.1802, 0.25, 0.0389], ["Li", "2e", 0.7495, 0.25, 0.1999], ["Ba", "2e", 0.2791, 0.25, 0.5759], ["Cl", "2e", 0.5616, 0.25, 0.3744], ["Cl", "2e", 0.5985, 0.25, 0.9225], ["Cl", "4f", 0.0089, 0.5029, 0.7125]]}}, "notes_on_the_results": {"notes": ["Through its 4 Cl, Li shares edges with 3 Ba, and corners with 2 Ba. Through its 8 Cl, Ba shares edges with 3 Li and 4 Ba, and corners with 2 Li and 2 Ba. That count leaves out Rb.", "No moments survive from a start with parallel spins.", "The band gap is direct, at Γ."], "on_the_method": {"known_error": "On compounds with a large volume per atom in our tests, it missed measured formation enthalpies by 0.06 eV per atom and volumes by 1.7% on average. Its competing phases and elements may have used any of our builds. Put on one zero, their energies agreed within 0.13 meV per atom in nine of ten, but about one magnetic run in fifty ended in another state."}}, "run_times": {"relaxation_and_ground_state": ["The learned potential PET-MAD, first guess at the structure, which DFT may not use (14 atoms): 11 s on 4 vCPUs (Intel Xeon).", "r²SCAN+rVV10 single point (14 atoms, 24 k-points, spin-polarised): 20 s on 4 vCPUs (Intel Xeon).", "r²SCAN+rVV10 single point (14 atoms, 96 k-points): 13 s on 16 vCPUs (Intel Xeon).", "r²SCAN+rVV10 relaxation (14 atoms, 24 k-points, 6 steps): 8 s on 16 vCPUs (Intel Xeon).", "r²SCAN+rVV10 single point with band energies (14 atoms, 24 k-points, bands at 84 k-points): 8 s on 16 vCPUs (AMD EPYC).", "r²SCAN+rVV10 single point with band energies (14 atoms, 24 k-points, bands at 6 k-points): 12 s on 4 vCPUs (Intel Xeon).", "Together these used 11 vCPU-minutes."]}}